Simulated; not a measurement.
{"material": "amorphous SiO₂/largely crystalline HfO₂ with an oxide layer of 75% Ta and 25% P", "family": "dipole layers between amorphous silica and largely crystalline hafnia", "design": {"dopant": "Ta", "codopant": "P", "share": 25}, "added_cations_1e14_per_cm2": {"P": 1.81, "Ta": 5.44}, "method": "Learned potentials made this structure. NEP89 quenched the two films, and PET-MAD relaxed them, and then, with every mass set to 25 u, melted the middle of the stack at 5000 K, held it at 3200 K for 4.5 ps, cooled it to 1400 K in 9 ps and then to 100 K, and relaxed it. r²SCAN at 500 eV (PAW, Γ point, dipole correction) then relaxed it for up to 12 steps, towards 0.12 eV/Å. Atoms tagged 0 stayed where the potentials put them, and those tagged 2 moved as one body. The undoped stacks' and crystalline oxides' values were calculated beforehand in the DFT code, with the same PAW files. A threshold shift is the vacuum step of a blank, which is the same stack with a layer of HfO₂, less this stack's. In trials with P alone, no chain of bonds joined the silica to the hafnia in 3 of 16 cells. The shift of such a cell is that of two separate faces with the oxide between them, and not of a bonded gate stack.", "check_against_measurements": "This method missed its check: for six elements, differences between mean shifts were 0.32 V off, where 0.25 was allowed and predicting no change gives 0.44. That supports a large change's direction, and not its size. The other quantities are unchecked.", "limits": "There is no silicon channel, gate metal or fixed charge, and the layer was put at the interface by hand. The potentials have no explicit long-range electrostatics. PET-MAD's energies favour large dipoles more than r²SCAN's do, so it probably exaggerates differences between layers. The slab's free faces can set its gap. The melt's height is fixed by an assumed volume for each oxide, which the added thickness mostly repeats.", "note": "This is one small glass. Its step scatters from glass to glass by 0.6 to 1.2 V, depending on the layer, so only the mean of many is a prediction. A state's shares are as the DFT code divides it among the atoms, and another division would give other shares.", "zero_of_the_shifts": "The blank only adds HfO₂ to HfO₂, which should shift nothing, yet its vacuum step lies 0.26 ± 0.05 V from that of the stack with no layer, for an unknown cause. So the zero of these shifts is unsure by about that much, and those from the blank were mostly more negative than the measured ones. This layer's mean shift is negative from the blank and positive from the stack with no layer, so the calculation doesn't show which way it moves a threshold.", "threshold_shift_of_all_cells_V": {"mean": -0.209, "standard_error": 0.077, "cells": 125, "mean_from_the_stack_with_no_layer": 0.042}, "r2SCAN": {"vacuum_step_hafnia_less_silica_eV": -1.071, "slab_gap_eV": 3.981, "highest_filled_state_shares": {"O": 0.95, "Si": 0.0, "Hf": 0.03, "Ta": 0.02, "P": 0.0}, "lowest_empty_state_shares": {"O": 0.34, "Si": 0.01, "Hf": 0.06, "Ta": 0.59, "P": 0.0}, "threshold_shift_V": -0.311, "largest_force_left_eV_per_angstrom": 0.089, "dopants": {"P": {"effective_coordination_number": 3.86, "oxygen_bond_angstrom": 1.535, "share_of_its_oxygens_on_Si": 0.14, "share_of_its_oxygens_on_Hf": 0.29}, "Ta": {"effective_coordination_number": 4.79, "oxygen_bond_angstrom": 1.92, "share_of_its_oxygens_on_Si": 0.12, "share_of_its_oxygens_on_Hf": 0.65}}, "Si_O_Si_bridges": 46, "oxygens_on_one_Si": 4, "O_O_bonds": 0}, "structure_from_the_learned_potentials": {"cell_angstrom": [10.5, 10.5, 30.0], "elements": "O O O O O O O O Si O Si O O O Si O Si O O Si O Si O O Si Si Si O O O Si O O O Si O Si O O O Si O O O O O O O O Si Si Si Si O Si O O O O Si O O Si O Si O Si O O O Si Si Hf O O Hf Hf O O O O Hf O O O O O Hf O Hf O O O O Hf O O Hf O Hf O Hf O O O O O O Hf O O O O Hf Hf Hf O Hf O O Hf O O O Hf O Hf O O O Hf Hf O O Hf O Hf O O O Hf O Hf O O O O O O O O O Ta Ta O O Ta O O O O P O Ta O O Ta O O Ta P O", "tags": "0010101011011011001010000001111001010101011010001010001011110011101010112121222212122121111211212112121222112222121121221121221221221121111212111111111111111111111111111111", "positions_angstrom": [[5.346, 7.885, 5.51], [6.791, 5.822, 5.91], [8.337, 10.229, 10.239], [0.037, 2.566, 6.726], [6.375, 6.411, 12.039], [3.437, 4.273, 8.144], [8.674, 4.988, 12.293], [1.665, 0.792, 5.757], [3.599, 8.967, 11.185], [7.099, 2.021, 10.11], [1.586, 2.216, 6.52], [7.372, 5.206, 9.953], [2.287, 8.148, 11.658], [2.336, 8.826, 7.256], [8.193, 1.066, 9.363], [1.551, 3.317, 9.747], [7.77, 0.373, 6.358], [4.191, 5.452, 5.886], [6.29, 3.856, 11.86], [1.474, 7.513, 7.732], [5.218, 1.499, 12.037], [8.383, 5.905, 6.18], [7.542, 0.557, 7.954], [5.347, 9.317, 7.706], [9.937, 8.491, 5.97], [5.214, 8.133, 8.82], [2.143, 9.734, 5.895], [0.703, 4.194, 13.242], [4.977, 8.65, 12.02], [3.884, 8.46, 9.669], [0.019, 2.932, 10.094], [5.153, 6.782, 7.905], [8.458, 3.424, 8.045], [2.673, 2.456, 12.287], [2.932, 2.97, 8.959], [3.228, 0.044, 11.252], [5.375, 6.476, 6.308], [7.756, 8.547, 12.068], [8.534, 5.994, 7.805], [4.265, 9.345, 16.059], [9.028, 3.075, 6.547], [7.743, 1.837, 12.609], [9.801, 4.388, 9.848], [8.937, 9.77, 6.059], [0.422, 6.349, 11.851], [9.098, 7.178, 5.433], [3.725, 9.862, 5.454], [1.899, 6.135, 6.952], [9.709, 1.719, 9.354], [8.52, 4.809, 8.915], [6.364, 7.939, 11.521], [2.922, 4.879, 6.714], [5.168, 9.394, 6.077], [10.449, 7.977, 7.424], [8.996, 9.426, 11.454], [0.84, 8.941, 5.19], [6.412, 8.028, 9.892], [0.088, 2.385, 11.623], [10.249, 8.606, 10.866], [1.145, 2.673, 12.823], [6.382, 10.398, 5.644], [2.355, 1.893, 7.906], [0.972, 7.551, 10.897], [3.965, 2.316, 9.984], [6.564, 2.291, 11.624], [8.192, 1.866, 5.85], [3.729, 1.577, 11.429], [2.261, 3.598, 5.922], [1.414, 7.197, 9.355], [8.988, 4.465, 5.695], [10.144, 5.366, 12.871], [7.221, 5.124, 11.571], [3.968, 2.488, 24.384], [9.284, 0.772, 20.591], [2.679, 4.241, 24.754], [2.486, 8.973, 17.15], [1.302, 4.239, 23.284], [0.18, 9.49, 22.988], [7.96, 5.983, 22.794], [7.954, 9.484, 22.793], [2.583, 4.622, 17.22], [3.964, 9.488, 24.385], [6.85, 4.19, 21.092], [5.433, 5.988, 22.987], [5.119, 7.738, 24.806], [2.63, 7.251, 16.013], [2.706, 9.488, 22.802], [5.406, 7.619, 19.511], [9.006, 8.926, 18.863], [0.643, 4.328, 18.245], [7.149, 2.538, 19.235], [7.924, 7.736, 24.746], [6.887, 0.818, 21.168], [4.777, 6.737, 17.715], [1.302, 7.74, 23.286], [9.331, 7.748, 20.959], [2.674, 0.738, 24.756], [2.811, 9.464, 20.587], [1.746, 2.49, 19.071], [3.97, 5.988, 24.382], [9.289, 4.189, 21.253], [6.553, 4.239, 23.279], [4.042, 0.581, 20.626], [10.365, 7.74, 24.81], [5.12, 4.238, 24.807], [2.676, 7.741, 24.758], [6.048, 4.2, 17.192], [1.973, 4.239, 21.119], [9.213, 9.488, 24.377], [2.71, 5.992, 22.801], [0.182, 2.49, 22.988], [5.429, 9.49, 22.989], [1.694, 6.185, 19.014], [9.215, 2.489, 24.378], [5.68, 1.018, 19.518], [0.312, 1.037, 19.274], [5.116, 0.739, 24.809], [2.876, 2.416, 20.687], [7.923, 0.74, 24.742], [10.363, 0.739, 24.806], [0.186, 7.63, 19.405], [3.752, 8.966, 18.754], [7.926, 4.241, 24.755], [6.796, 7.716, 21.159], [6.546, 0.74, 23.277], [7.957, 2.497, 22.794], [7.999, 9.408, 20.654], [0.185, 5.991, 22.993], [10.367, 4.237, 24.808], [1.532, 0.789, 21.098], [1.3, 0.739, 23.284], [9.214, 5.987, 24.38], [5.096, 5.254, 15.218], [1.482, 7.768, 21.088], [6.549, 7.74, 23.276], [4.027, 7.82, 20.962], [2.779, 6.077, 20.712], [6.345, 9.506, 19.417], [5.535, 1.024, 17.478], [2.708, 2.486, 22.802], [8.334, 5.954, 20.714], [5.43, 2.49, 22.989], [5.931, 4.324, 19.227], [4.513, 5.54, 19.974], [6.654, 0.135, 14.53], [7.655, 5.136, 15.431], [1.779, 0.128, 16.354], [9.488, 9.992, 15.261], [9.919, 5.057, 16.649], [0.419, 8.191, 17.281], [6.335, 3.036, 14.927], [9.745, 6.041, 14.337], [5.837, 10.241, 16.202], [0.339, 1.297, 15.863], [1.007, 1.695, 14.09], [1.336, 9.605, 19.13], [8.419, 2.632, 20.703], [0.647, 2.79, 16.809], [9.905, 0.421, 17.52], [8.696, 7.24, 16.202], [7.237, 9.236, 16.85], [9.039, 5.846, 15.716], [9.788, 2.869, 19.214], [3.724, 5.872, 16.513], [6.966, 6.109, 19.2], [9.088, 1.991, 15.112], [9.235, 9.063, 16.919], [4.578, 2.832, 19.686], [9.458, 10.329, 12.701], [8.364, 0.744, 13.984], [6.272, 4.29, 15.672], [9.782, 5.802, 19.221]]}, "structure_after_r2SCAN": {"cell_angstrom": [10.5, 10.5, 30.0], "elements": "O O O O O O O O Si O Si O O O Si O Si O O Si O Si O O Si Si Si O O O Si O O O Si O Si O O O Si O O O O O O O O Si Si Si Si O Si O O O O Si O O Si O Si O Si O O O Si Si Hf O O Hf Hf O O O O Hf O O O O O Hf O Hf O O O O Hf O O Hf O Hf O Hf O O O O O O Hf O O O O Hf Hf Hf O Hf O O Hf O O O Hf O Hf O O O Hf Hf O O Hf O Hf O O O Hf O Hf O O O O O O O O O Ta Ta O O Ta O O O O P O Ta O O Ta O O Ta P O", "tags": "0010101011011011001010000001111001010101011010001010001011110011101010112121222212122121111211212112121222112222121121221121221221221121111212111111111111111111111111111111", "positions_angstrom": [[5.346, 7.885, 5.51], [6.791, 5.822, 5.91], [8.405, 10.227, 10.227], [0.037, 2.566, 6.726], [6.449, 6.427, 12.068], [3.437, 4.273, 8.144], [8.781, 5.048, 12.34], [1.665, 0.792, 5.757], [3.612, 8.994, 11.177], [7.173, 2.031, 10.137], [1.586, 2.216, 6.52], [7.422, 5.222, 9.996], [2.264, 8.232, 11.634], [2.336, 8.826, 7.256], [8.23, 1.062, 9.359], [1.566, 3.327, 9.747], [7.77, 0.373, 6.358], [4.191, 5.452, 5.886], [6.44, 3.853, 11.941], [1.474, 7.513, 7.732], [5.304, 1.532, 12.028], [8.383, 5.905, 6.18], [7.542, 0.557, 7.954], [5.347, 9.317, 7.706], [9.937, 8.491, 5.97], [5.214, 8.133, 8.82], [2.143, 9.734, 5.895], [0.799, 4.169, 13.249], [4.968, 8.624, 12.021], [3.888, 8.471, 9.665], [0.041, 2.931, 10.096], [5.153, 6.782, 7.905], [8.458, 3.424, 8.045], [2.776, 2.512, 12.242], [2.932, 2.97, 8.959], [3.306, 0.082, 11.24], [5.375, 6.476, 6.308], [7.732, 8.622, 12.082], [8.534, 5.994, 7.805], [4.579, 9.441, 16.103], [9.028, 3.075, 6.547], [7.871, 1.786, 12.623], [9.812, 4.379, 9.838], [8.937, 9.77, 6.059], [0.571, 6.291, 11.826], [9.098, 7.178, 5.433], [3.725, 9.862, 5.454], [1.899, 6.135, 6.952], [9.745, 1.719, 9.338], [8.52, 4.809, 8.915], [6.373, 7.948, 11.53], [2.922, 4.879, 6.714], [5.168, 9.394, 6.077], [10.449, 7.977, 7.424], [9.023, 9.402, 11.448], [0.84, 8.941, 5.19], [6.409, 8.027, 9.898], [0.154, 2.377, 11.622], [10.188, 8.477, 10.835], [1.25, 2.667, 12.795], [6.382, 10.398, 5.644], [2.355, 1.893, 7.906], [1.0, 7.537, 10.88], [4.009, 2.324, 9.945], [6.685, 2.289, 11.672], [8.192, 1.866, 5.85], [3.822, 1.608, 11.404], [2.261, 3.598, 5.922], [1.446, 7.193, 9.344], [8.988, 4.465, 5.695], [10.278, 5.374, 12.885], [7.321, 5.148, 11.621], [4.416, 2.608, 24.423], [9.697, 0.878, 20.621], [3.126, 4.361, 24.793], [2.821, 9.046, 17.176], [1.75, 4.36, 23.323], [0.628, 9.61, 23.026], [8.408, 6.103, 22.832], [8.402, 9.605, 22.832], [2.896, 4.678, 17.241], [4.412, 9.608, 24.424], [7.278, 4.308, 21.128], [5.881, 6.109, 23.025], [5.566, 7.858, 24.844], [2.999, 7.321, 16.06], [3.154, 9.608, 22.84], [5.801, 7.73, 19.551], [9.383, 9.024, 18.919], [1.009, 4.411, 18.247], [7.542, 2.667, 19.277], [8.372, 7.857, 24.784], [7.308, 0.949, 21.207], [5.11, 6.751, 17.792], [1.749, 7.861, 23.325], [9.75, 7.855, 21.001], [3.121, 0.858, 24.795], [3.213, 9.576, 20.607], [2.122, 2.602, 19.099], [4.418, 6.108, 24.421], [9.709, 4.3, 21.278], [7.001, 4.36, 23.318], [4.431, 0.697, 20.641], [10.813, 7.861, 24.848], [5.568, 4.359, 24.846], [3.124, 7.861, 24.796], [6.385, 4.254, 17.246], [2.386, 4.356, 21.166], [9.661, 9.608, 24.416], [3.158, 6.112, 22.84], [0.63, 2.611, 23.027], [5.877, 9.611, 23.028], [2.108, 6.305, 19.045], [9.662, 2.61, 24.416], [6.077, 1.151, 19.576], [0.694, 1.132, 19.289], [5.564, 0.86, 24.848], [3.257, 2.528, 20.712], [8.371, 0.861, 24.781], [10.811, 0.859, 24.845], [0.586, 7.732, 19.447], [4.124, 9.043, 18.776], [8.374, 4.362, 24.794], [7.218, 7.82, 21.189], [6.994, 0.86, 23.316], [8.404, 2.617, 22.833], [8.398, 9.52, 20.693], [0.633, 6.111, 23.032], [10.815, 4.358, 24.847], [1.931, 0.902, 21.116], [1.747, 0.86, 23.323], [9.662, 6.107, 24.419], [5.444, 5.31, 15.264], [1.899, 7.891, 21.119], [6.996, 7.86, 23.315], [4.44, 7.951, 21.0], [3.185, 6.19, 20.749], [6.728, 9.629, 19.491], [5.9, 1.109, 17.548], [3.156, 2.606, 22.841], [8.743, 6.068, 20.746], [5.878, 2.611, 23.027], [6.32, 4.448, 19.28], [4.943, 5.663, 20.089], [6.954, 0.152, 14.619], [7.987, 5.158, 15.492], [2.082, 0.172, 16.332], [9.788, 10.029, 15.296], [10.263, 5.122, 16.662], [0.76, 8.27, 17.312], [6.644, 3.068, 14.992], [9.998, 6.1, 14.347], [6.165, 10.292, 16.304], [0.624, 1.329, 15.876], [1.178, 1.656, 14.038], [1.723, 9.715, 19.136], [8.825, 2.754, 20.733], [0.973, 2.818, 16.82], [10.22, 0.493, 17.548], [9.011, 7.286, 16.255], [7.561, 9.27, 16.949], [9.35, 5.899, 15.753], [10.17, 2.965, 19.23], [4.067, 5.924, 16.558], [7.371, 6.216, 19.229], [9.343, 2.016, 15.126], [9.556, 9.115, 16.968], [4.969, 2.96, 19.744], [9.607, 10.259, 12.68], [8.623, 0.761, 14.001], [6.594, 4.329, 15.728], [10.188, 5.903, 19.251]]}, "run_times": ["melt and quench of 2 cells with the learned potential PET-MAD, 64 runs (172 atoms): 3,131 to 8,071 s each on 4 vCPUs (AMD EPYC).", "r²SCAN relaxation, 128 runs (172 atoms): 114 to 1,486 s each on 16 vCPUs (AMD EPYC, Intel Xeon).", "HSE06 single point, 4 runs (172 atoms): 612 to 1,026 s each on 16 vCPUs (AMD EPYC, Intel Xeon)."]}